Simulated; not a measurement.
{"material": "amorphous Ge₄₉Te₃₂Se₁₉", "nominal_atomic_percent": {"Ge": 49.0, "Se": 19.0, "Te": 32.0}, "how_its_cells_were_made": "A learned potential (a NEP) cooled 6 melts of about 100 atoms (starting temperature 1200 K) at 0.7 to 2.1 K/ps, under 0.3 GPa, and another, PET-MAD, annealed them. VASP, in r²SCAN+rVV10 without spin, then relaxed each glass's atoms and volume at 0 K. The melts were cooled under a load, which was chosen to bring six trial glasses near their measured densities. So fast a quench leaves more disorder than a real glass has, and the composition may really crystallise or unmix.", "cell": "Number 6 of 6. One cell's values scatter about the glass's.", "atoms_in_the_cell": {"Ge": 49, "Se": 19, "Te": 32}, "structure": {"method": "A learned potential's quench, last relaxed in r²SCAN+rVV10 by our DFT code.", "cubic_cell_side_angstrom": 14.265, "positions_angstrom": {"Ge": [[0.82, 3.81, 6.36], [8.74, 8.4, 9.6], [9.88, 2.78, 8.03], [6.57, 5.57, 7.89], [3.04, 5.87, 10.26], [8.4, 13.42, 6.19], [5.44, 1.77, 4.05], [11.85, 5.57, 5.3], [1.89, 0.02, 0.48], [0.23, 3.81, 2.43], [12.02, 12.43, 5.25], [8.94, 8.52, 0.54], [12.16, 4.35, 1.41], [4.34, 13.49, 9.14], [5.73, 10.07, 6.69], [2.86, 7.82, 6.83], [11.57, 2.2, 13.16], [12.89, 9.08, 5.86], [8.47, 6.21, 6.21], [0.46, 10.57, 1.58], [12.14, 10.5, 12.98], [4.57, 5.21, 12.1], [2.44, 8.03, 13.61], [13.78, 3.0, 8.39], [2.59, 10.43, 10.0], [8.46, 3.45, 2.62], [9.45, 11.67, 10.25], [2.48, 11.48, 12.28], [14.1, 13.84, 3.03], [0.14, 11.46, 13.48], [5.34, 3.95, 1.01], [0.53, 10.84, 6.42], [1.22, 4.26, 10.9], [9.22, 11.65, 7.72], [8.34, 10.82, 13.77], [6.5, 10.78, 2.98], [3.6, 5.78, 0.09], [13.74, 1.09, 12.31], [1.61, 6.08, 5.42], [7.11, 1.04, 0.29], [6.72, 6.07, 11.19], [4.06, 2.07, 8.2], [4.47, 9.15, 2.69], [3.17, 1.72, 12.93], [7.94, 1.12, 7.61], [7.6, 7.11, 3.35], [9.86, 4.6, 9.87], [10.5, 13.57, 11.43], [1.84, 8.06, 10.05]], "Se": [[3.86, 10.04, 13.57], [7.53, 10.94, 11.48], [6.22, 2.39, 6.51], [7.38, 4.13, 9.75], [11.59, 11.57, 7.44], [4.64, 1.51, 0.84], [13.91, 7.12, 4.48], [4.77, 11.0, 9.27], [8.27, 9.62, 6.98], [9.94, 6.53, 8.23], [5.96, 4.15, 3.42], [13.74, 13.69, 0.03], [6.25, 7.59, 9.29], [1.33, 1.53, 2.46], [13.21, 4.55, 10.11], [7.62, 1.03, 2.8], [4.91, 2.91, 11.56], [11.95, 1.55, 7.77], [12.76, 13.71, 10.78]], "Te": [[2.56, 1.9, 5.93], [0.73, 11.77, 8.9], [9.41, 3.77, 5.61], [10.5, 12.46, 13.88], [13.14, 3.18, 4.66], [11.69, 4.84, 13.21], [9.38, 1.6, 11.8], [8.88, 9.59, 3.16], [0.21, 8.13, 12.06], [2.48, 4.98, 3.19], [7.8, 3.86, 14.22], [8.91, 7.01, 12.07], [11.13, 1.9, 1.52], [2.16, 12.4, 2.52], [3.93, 4.9, 7.94], [6.49, 12.22, 0.74], [11.39, 9.89, 10.55], [10.83, 6.07, 2.79], [1.5, 1.85, 9.76], [6.05, 7.61, 1.04], [6.94, 14.15, 9.68], [0.06, 13.54, 5.82], [11.81, 8.54, 0.34], [10.09, 13.79, 4.24], [0.34, 7.68, 7.99], [5.47, 7.79, 4.89], [1.41, 8.19, 1.76], [1.36, 4.31, 13.53], [4.23, 13.49, 11.92], [12.5, 10.55, 3.31], [2.75, 10.12, 5.35], [6.13, 12.49, 5.18]]}}, "density": {"method": "The volume that VASP's r²SCAN+rVV10 gave after the learned potential's quench.", "known_error": "It was about 4% under the measured density in 32 chalcogenide glasses and films.", "g_per_cm3": 5.23}, "thermal_conductivity": {"method": "Calculated by the harmonic theory of Allen and Feldman, in r²SCAN+rVV10 without spin, by our plane-wave PAW DFT code. That relaxed the cell's atoms again at its volume, to 0.003 eV/Å, and found its force constants by perturbation theory, at 300 eV and Γ. They were interpolated to 4×4×4 wavevectors. The long-ranged forces of the Born charges are left out in this cell, where the filled and empty levels at that k-point, which may be a defect's, lie within 0.5 eV, and the levels there are smeared by 0.05 eV. A mode's diffusivity sums its couplings to the others by the heat flux, and we gave that sum's delta function a Gaussian's standard deviation of 0.36 meV, which is four spacings of the lower half of the modes. The modes have Bose–Einstein statistics, and the structure is frozen at every temperature. Anharmonicity, the long free paths of sound waves, any electrons' heat and a film's interfaces are left out.", "known_error": "It usually reads low, and it failed its check on changes. For about 35 chalcogenide glasses and films at room temperature, it gave a median of about 0.75 of the measured value, and 0.6 to 1.15 for eight in ten. Most bulk selenides read about 0.7, as did Ge₂Sb₂Te₅, the best-measured film, while one laboratory's films and two Te-rich glasses mostly read high. It followed the changes among bulk Ge–Ga–Se glasses, but among like tellurides it did worse than assuming none. Other temperatures are unchecked, and many such glasses soften or crystallise below 600 K.", "at_300_k_w_per_m_k": 0.175, "along_x_y_and_z_at_300_k_w_per_m_k": [0.17, 0.166, 0.188], "by_temperature_w_per_m_k": {"100 K": 0.159, "150 K": 0.168, "200 K": 0.172, "250 K": 0.174, "300 K": 0.175, "400 K": 0.176, "500 K": 0.177, "600 K": 0.177}}, "notes_on_the_results": {"remarks": ["1 of the 6 melts showed Bragg peaks at first, and ended amorphous only when cooled again, faster."]}, "run_times": ["r²SCAN+rVV10 relaxation, perturbation theory and Allen–Feldman sums in our DFT code (100 atoms): 1,017 s on 16 vCPUs (AMD EPYC)."]}